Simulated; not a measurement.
{"formula": "RhSbS3", "space_group": "Pnma", "property": "point defect", "of": {"defect": "Sn on Sb's site"}, "method": {"name": "r²SCAN supercell at one k-point, searched from several starting structures in PBEsol, corrected for its size, and set against HSE06's band edges", "program": "VASP 6.6.1, with our DFT code for the band edges and the permittivity, and pydefect 0.10.1 for the correction"}, "notes": ["Charges from +1 to −1 were calculated, in a supercell of 60 atoms whose images lie 9.5 Å apart. There, at one mean-value k-point, away from Γ, VASP relaxed eight defect structures with PBEsol, and then, with r²SCAN, the best at each charge that the defect held. A relaxation stops, often at its first step in the second functional, once it is predicted to gain under 4 meV more in the first or 8 meV in the second, and that gain is counted. One that runs out of steps may have up to 50 meV left. The size correction (after Kumagai and Oba) uses a static permittivity of 17 to 46 by axis.", "This method has missed carriers that trap themselves on low-spin Co in its oxides, so it may miss one on Rh here, and a level near a band edge may in truth be deeper.", "Only the nearest neighbours are listed, so longer bonds may be left out."], "caution": "Some of these results are doubtful; see the notes after them.", "structure": {"cell": {"a": 8.754, "b": 3.666, "c": 12.498}, "sites": [["Rh", "4c", 0.1637, 0.25, 0.048], ["Sb", "4c", 0.0108, 0.25, 0.6697], ["S", "4c", 0.1745, 0.25, 0.4948], ["S", "4c", 0.2989, 0.25, 0.2109], ["S", "4c", 0.4952, 0.25, 0.6014]], "relaxed_in": "r²SCAN", "starting_structure": "a calculated one from the Alexandria database"}, "values": {"host_band_gap_eV": 1.24, "stable_charges": [0, -1], "further_charges_may_be_stable": true, "transition_levels": [{"charges": "0/-1", "above_valence_band_eV": null, "below_conduction_band_eV": null}], "formation_energy_with_fermi_level_at_valence_band_top_eV": {"0": null, "-1": 0.89}, "formation_energy_with_fermi_level_in_mid_gap_eV": 0.27, "growth_for_these_energies": {"favours_the_defect": "most", "chemical_potentials_from_elements_at_0_K_eV": {"Sn": -1.02, "Sb": -0.55}, "in_equilibrium_with": ["the phases into which the crystal would decompose, in its place", "solid RhSbS₄ from Alexandria", "solid RhS₂ (structure by analogy)", "solid SnS₂ from the Materials Project"]}, "unpaired_electrons": {"0": 1, "-1": 0}}, "ground_state": {"method": "r²SCAN", "program": "our DFT code", "energy_above_hull_meV_per_atom": 12, "magnetic_order": "none"}, "notes_on_the_results": {"notes": ["Aligned by the mean electrostatic potential, HSE06's valence-band top lies 0.34 eV below r²SCAN's, and its conduction-band bottom 0.14 eV above r²SCAN's, whose gap is 0.76 eV with the supercell's settings. These values leave out spin–orbit coupling, which hardly changes the ground state's gap. Unless it is said below, a deep level stays put while those edges move, so its depth changes by that edge's shift.", "At a charge of 0 the hole has a wide orbital made of the band's own states, so that hole's energy is counted from the valence-band top, and moves with it from r²SCAN to HSE06. It isn't clear whether one of its orbitals shifts with a band edge from r²SCAN to HSE06, which leaves its acceptor level (between 0.04 and 0.39 eV above the valence-band top) unsettled.", "At a charge of −1, it has 6 S at 2.64 to 3.19 Å, where Sb had 6 S at 2.53 to 3.20 Å. At a charge of 0, with one unpaired electron and 49% of the atoms' spin on one Sn, two Rh and one S, it has 4 S at 2.58 to 2.86 Å, where Sb had 4 S at 2.53 to 2.86 Å.", "These energies put the crystal 12 meV per atom above its competing phases of other formulas, which is within the functional's error, so it is taken as level with them, which narrows the chemical potentials' range or fixes them.", "These numbers aren't settled, and are only for information. With the Fermi level at the valence-band top, the formation energy came out at 0.85 eV at a charge of 0. Counted from the valence-band top, the runs put the level (0/−1) at 0.04 eV.", "With the Fermi level at the valence-band top, the formation energy is 1.05 eV at a charge of +1. By these runs that charge is never stable, and in a larger cell the defect may not keep it.", "With the Fermi level less than 0.35 eV below the conduction-band bottom its energy is below zero, so it would form until it had pushed the Fermi level back.", "The remaining notes are on the crystal's structure and ground state.", "Without spin–orbit coupling, a narrow gap in r²SCAN of a compound of Sb, Te, Hg or Tl can be too wide as well as too narrow."], "on_the_method": {"known_error": "Twenty donors' levels were 0.15 eV from measured ones on average, but the seven deeper than 0.1 eV were 0.4 off and the worst 1.4; formation energies were 0.5 eV off for Schottky and Frenkel pairs, nearly all in halides, and a like calculation of neutral oxygen vacancies was 0.8 eV off."}}, "run_times": {"this_property": ["Our DFT code, r²SCAN single point (20 atoms, 30 k-points): 11 s on 4 vCPUs (Intel Xeon).", "Our DFT code, HSE06 single point with band energies (20 atoms, 48 k-points, bands at 6 k-points): 90 s on 32 vCPUs (AMD EPYC).", "Our DFT code, HSE06 single point (20 atoms, 48 k-points): 70 s on 32 vCPUs (AMD EPYC).", "Our DFT code, r²SCAN single point with band energies (20 atoms, 48 k-points, bands at 4 k-points): 37 s on 4 vCPUs (Intel Xeon).", "Our DFT code, r²SCAN DFPT Γ-point phonons, permittivity and Born charges with their ground state (20 atoms, 60 k-points, further k-points of its own for the field's response): 1.9 min on 16 vCPUs (AMD EPYC).", "pydefect, finite-size charge corrections, 8 runs: 2 s each on 4 vCPUs, summing to 16 s.", "Its runs, timed or not, include those on the perfect crystal, and any on an element, but not those behind its hull of competing phases."]}}